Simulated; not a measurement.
{"formula": "YHfPd2", "space_group": "R-3m", "property": "orbital make-up of the electronic states", "method": {"name": "r²SCAN, with Löwdin's projections of the states", "program": "our DFT code", "known_error": "In our tests on 61 crystals, our DFT code and VASP agreed within 0.05 eV on a centre and 1 point on a share nine times in ten, but another choice of orbitals often changes a share by 10 to 60% of itself, and typically moves a centre by 0.1 eV, or by 0.3 for an early metal's d and 0.7 for a metal's p."}, "notes": ["Our DFT code projects the states on free atoms' orbitals, made orthogonal by Löwdin's method, and our own script averages over energy, so counts and shares are approximate.", "A shell's centre is the mean energy of the middle 80% of its filled states, over all its element's atoms, and its marks are the means around their 10% and 90% points. Its count includes its share of the bonds, so a formally empty shell has one too.", "Energies are from the Fermi level, and states are counted down to −12 eV, or −17 for Y 4d and Hf 5d. A shell may have gaps between its marks, so its centre is a mean and needn't be a level. Weight in a distant band can pull a mark far out, and the centre too.", "Densities of states are of both spins, and are converged to about 5%, except beside narrow peaks and in dips. Those at the Fermi level are averaged over about 0.1 eV, so beside a steep edge they take in its tail.", "The rest of the states lies in shells that aren't named, such as most elements' outer s, or in no orbital, as between the atoms. Most metals' empty p shells aren't projected on, so their neighbours' counts and shares take in part of that weight.", "The d shell of Y is wide enough to take in part of the neighbours' states, so its weight in the filled states and at the Fermi level can be too high.", "These states are calculated without spin–orbit coupling, which would split Hf 5d."], "structure": {"cell": {"a": 4.597, "c": 13.57}, "sites": [["Y", "3a", 0, 0, 0], ["Hf", "3b", 0, 0, 0.5], ["Pd", "6c", 0, 0, 0.2177]], "relaxed_in": "r²SCAN", "starting_structure": "a calculated one from the Alexandria database"}, "values": {"filled_shells": {"Y 4d": {"electrons_per_atom": 2.0, "centre_eV": -2.23, "lower_mark_eV": -4.7, "upper_mark_eV": -0.2}, "Hf 5d": {"electrons_per_atom": 2.8, "centre_eV": -2.37, "lower_mark_eV": -4.7, "upper_mark_eV": -0.2}, "Pd 4d": {"electrons_per_atom": 9.2, "centre_eV": -3.67, "lower_mark_eV": -4.7, "upper_mark_eV": -2.5}}, "states_at_the_fermi_level_per_eV_per_atom": 0.7, "mean_states_per_eV_per_atom_in_ranges_from_the_fermi_level": {"−1.5 to 0 eV": 0.59, "−0.3 to 0 eV": 0.75, "0 to 0.3 eV": 0.59, "0 to 1.5 eV": 0.77}, "shares_at_the_fermi_level_percent": {"Hf 5d": 40, "Y 4d": 28, "Pd 4d": 12, "the rest": 21}, "states_at_the_fermi_level_per_eV_per_atom_of_its_element": {"Y 4d": 0.78, "Hf 5d": 1.12, "Pd 4d": 0.16}}, "ground_state": {"method": "r²SCAN", "program": "our DFT code", "energy_above_hull_meV_per_atom": 96, "magnetic_order": "none"}, "notes_on_the_results": {"notes": ["Within 1.5 eV of the Fermi level the density of states, per eV and atom and averaged over about 0.1 eV, is highest (1.16) at +1.45 eV. Within 1.5 eV of the Fermi level it is lowest (0.35) at −1.15 eV."]}, "run_times": {"this_property": ["Our DFT code, r²SCAN single point with density of states (4 atoms, 9×9×9 k-mesh, 17×17×17 k-mesh for the density of states): 69 s on 4 vCPUs (Intel Xeon)."]}}